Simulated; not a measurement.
{"formula": "CaMg4Pd2", "space_group": "P4_2/mnm", "property": "electric field gradients and quadrupole couplings", "method": {"name": "r²SCAN", "program": "our DFT code", "known_error": "In our tests on 74 crystals, 83 quadrupole couplings of various elements lay typically 10% from the measured ones, and within 25% four times in five, though small ones can be far off."}, "notes": ["The gradients are for atoms at rest. Vzz is the tensor's principal value of largest size. A coupling is the size of eQVzz/h, for the isotope's tabulated quadrupole moment Q (Stone, IAEA, INDC(NDS)-0833, 2021).", "The gradient at Pd is what is left of large parts that cancel. In our repeats of gradients over 0.3 × 10²¹ V/m² that passed our other checks, our DFT code's and VASP's sizes differed by over a quarter at 3 of 36 sites of Pd and 12 of 55 of Pt."], "caution": "Some of these results are doubtful; see the notes after them.", "structure": {"cell": {"a": 8.166, "c": 4.414}, "sites": [["Ca", "2a", 0, 0, 0], ["Mg", "8i", 0.1659, 0.5854, 0], ["Pd", "4f", 0.2674, 0.2674, 0]], "relaxed_in": "r²SCAN", "starting_structure": "a calculated one from the Alexandria database"}, "values": {"sites": {"Ca": {"Vzz_1e21_V_per_m2": -1.35, "asymmetry": 0.77, "isotope": "43Ca", "quadrupole_coupling_size_MHz": 1.33, "highest_NQR_line_MHz": 0.268}, "Mg": {"Vzz_1e21_V_per_m2": 1.34, "asymmetry": 0.43, "Vzz_axis": "at right angles to c", "isotope": "25Mg", "quadrupole_coupling_size_MHz": 6.45, "highest_NQR_line_MHz": 1.87}, "Pd": {"Vzz_1e21_V_per_m2": 3.75, "asymmetry": 0.77, "isotope": "105Pd", "quadrupole_coupling_size_MHz": 59.8, "highest_NQR_line_MHz": 16.4}}}, "ground_state": {"method": "r²SCAN", "program": "our DFT code", "energy_above_hull_meV_per_atom": 29, "magnetic_order": "none"}, "notes_on_the_results": {"notes": ["At Ca and Pd, a coarser mesh of k-points may change the gradient by up to a quarter, or by 0.04 × 10²¹ V/m² where it is small."]}, "run_times": {"this_property": ["Our DFT code, r²SCAN single point with electric field gradients (14 atoms, 648 k-points): 12 s on 16 vCPUs (AMD EPYC).", "Our DFT code, r²SCAN single point with electric field gradients (14 atoms, 300 k-points): 26 s on 4 vCPUs (Intel Xeon).", "Together these used 4.9 vCPU-minutes."]}}